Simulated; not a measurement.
{"formula": "La2O(CN2)2", "space_group": "C2/c", "property": "surface energy and band edges", "of": {"face": "(1 1 0)", "termination": "N, with C at 0.27 Å beneath it as cut"}, "method": {"name": "r²SCAN on a slab, with HSE06 for the band edges that are marked so", "program": "dft", "known_error": "In our tests on ten faces, ionisation energies were on average 0.4 eV off in HSE06 and 0.8 in r²SCAN, and up to 1.1 and 1.7 too low (MgO), and seven faces' affinities 0.3 and 0.4 eV off on average, and up to 0.9 and 1.2; the surface energy is untested."}, "notes": ["The band edges are the crystal's own, and leave out the face's states in the gap.", "The cut breaks 13.5 La–N (2.60 to 2.65 Å) bonds per nm², for the two new faces together.", "The slab is bare and stoichiometric. A learned potential (PET-OMat) chose its cut and starting positions, from which r²SCAN relaxed it, with its middle held. A reconstruction may have been missed.", "The remaining notes are on the crystal's structure and ground state.", "The gap in r²SCAN is typically 20 to 30% too narrow, by our tests."], "structure": {"cell": {"a": 13.54, "b": 6.262, "c": 6.108, "beta": 104.76}, "sites": [["La", "8f", 0.1006, 0.2146, 0.0754], ["C", "8f", 0.1526, 0.2736, 0.6116], ["O", "4e", 0, 0.9741, 0.25], ["N", "8f", 0.0922, 0.3823, 0.4705], ["N", "8f", 0.2084, 0.1582, 0.7523]], "relaxed_in": "r²SCAN", "starting_structure": "a measured one from the Crystallography Open Database", "slab": {"atoms": 54, "thickness_A": 16.9, "surface_cell": {"a": 6.11, "b": 7.46, "gamma": 103.4}}}, "values": {"surface_energy_J_per_m2": 0.78, "ionisation_energy_eV": 5.94, "electron_affinity_eV": 2.25, "ionisation_energy_hse06_eV": 6.45, "electron_affinity_hse06_eV": 1.91, "gap_at_face_eV": 3.44, "filled_surface_states_above_valence_top_eV": 0.26, "tensile_surface_stress_averaged_over_directions_N_per_m": 0.4, "outer_atoms_move_out_from_slab_middle_A": {"N": -0.17}}, "ground_state": {"method": "r²SCAN", "program": "dft", "energy_above_hull_meV_per_atom": 0, "magnetic_order": "none"}, "run_times": {"this_property": ["The learned potential PET-OMat, first guess at the structure, which DFT may not use (18 atoms): 7 s on 4 vCPUs (Intel Xeon).", "The learned potential PET-OMat, screening and relaxations of candidate slabs, 3 runs (at most 128 atoms): from 1.9 min (1 face) to 6.6 min (14 faces) on 16 vCPUs, summing to 11 min.", "r²SCAN relaxation in a fixed cell (36 atoms, 9 k-points, cell with vacuum, 7 steps): 18 s on 16 vCPUs (AMD EPYC).", "r²SCAN single point (36 atoms, 16 k-points, cell with vacuum): 12 s on 16 vCPUs (AMD EPYC).", "r²SCAN single point (18 atoms, 4×4×4 k-mesh): 14 s on 4 vCPUs (AMD EPYC).", "r²SCAN relaxation in a fixed cell, 5 runs (cell with vacuum): from 22 s (54 atoms, 6 k-points, 7 steps) to 39 s (54 atoms, 9 k-points, 7 steps) on 16 vCPUs (AMD EPYC), summing to 2.4 min.", "r²SCAN single point, 6 runs (cell with vacuum): from 11 s (54 atoms, 4 k-points) to 22 s (72 atoms, 12 k-points) on 16 vCPUs (AMD EPYC), summing to 98 s.", "r²SCAN single point, 4 runs: from 17 s to 25 s (both of those: 36 atoms, 4 k-points, cell with vacuum) on 4 vCPUs (AMD EPYC), summing to 76 s.", "r²SCAN single point with band energies, 3 runs (cell with vacuum): from 39 s (54 atoms, 16 k-points, bands at 16 k-points) to 63 s (72 atoms, 12 k-points, bands at 20 k-points) on 16 vCPUs (AMD EPYC), summing to 2.5 min.", "r²SCAN single point with band energies, 2 runs (18 atoms, bands at 1 k-point): 8 s (24 k-points) and 10 s (32 k-points) on 4 vCPUs (AMD EPYC).", "HSE06 single point with band energies (18 atoms, 24 k-points, bands at 4 k-points): 13 s on 16 vCPUs (AMD EPYC).", "HSE06 single point, 3 runs (4 k-points, cell with vacuum): from 22 s (36 atoms) to 39 s (54 atoms) on 16 vCPUs (AMD EPYC), summing to 92 s.", "Together these used 5.4 vCPU-hours.", "These runs were for 3 cuts of its faces together."]}}